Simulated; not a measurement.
{"formula": "Ba4Zn3Ge5", "space_group": "P-6m2", "property": "orbital make-up of the electronic states", "method": {"name": "r²SCAN, with Löwdin's projections of the states", "program": "our DFT code", "known_error": "In our tests on 61 crystals, our DFT code and VASP agreed within 0.05 eV on a centre and 1 point on a share nine times in ten, but another choice of orbitals often changes a share by 10 to 60% of itself, and typically moves a centre by 0.1 eV, or by 0.3 for an early metal's d and 0.7 for a metal's p."}, "notes": ["Our DFT code projects the states on free atoms' orbitals, made orthogonal by Löwdin's method, and our own script averages over energy, so counts and shares are approximate.", "A shell's centre is the mean energy of the middle 80% of its filled states, over all its element's atoms, and its marks are the means around their 10% and 90% points. Its count includes its share of the bonds, so a formally empty shell has one too.", "In our tests against measurement (in arXiv:1505.05245 and arXiv:2007.11150), r²SCAN put the d states of Zn and Cd 1.6 to 3.2 eV too high.", "Energies are from the Fermi level, and states are counted down to −17 eV. A shell may have gaps between its marks, so its centre is a mean and needn't be a level. Weight in a distant band can pull a mark far out, and the centre too.", "Densities of states are of both spins, and are converged to about 5%, except beside narrow peaks and in dips. Those at the Fermi level are averaged over about 0.1 eV, so beside a steep edge they take in its tail.", "The rest of the states lies in shells that aren't named, such as most elements' outer s, or in no orbital, as between the atoms. Most metals' empty p shells aren't projected on, so their neighbours' counts and shares take in part of that weight.", "The empty d shell of Ba is projected on for the shares, and not for the counts.", "The d shell of Ba is wide enough to take in part of the neighbours' states, so its weight at the Fermi level can be too high.", "These states are calculated without spin–orbit coupling, which would split Ba 5p."], "values": {"filled_shells": {"Ba 5p": {"electrons_per_atom": 6.0, "centre_eV": -13.66, "lower_mark_eV": -13.9, "upper_mark_eV": -13.2}, "Zn 3d": {"electrons_per_atom": 10.0, "centre_eV": -7.27, "lower_mark_eV": -7.5, "upper_mark_eV": -6.9}, "Ge 4s": {"electrons_per_atom": 1.6, "centre_eV": -8.05, "lower_mark_eV": -10.2, "upper_mark_eV": -3.7}, "Ge 4p": {"electrons_per_atom": 3.8, "centre_eV": -1.97, "lower_mark_eV": -6.0, "upper_mark_eV": -0.5}}, "states_at_the_fermi_level_per_eV_per_atom": 0.24, "mean_states_per_eV_per_atom_in_ranges_from_the_fermi_level": {"−1.5 to 0 eV": 0.64, "−0.3 to 0 eV": 0.36, "0 to 0.3 eV": 0.27, "0 to 1.5 eV": 0.38}, "shares_at_the_fermi_level_percent": {"Ge 4p": 52, "Ba 5d": 34, "Ge 4s": 7, "Zn 3d": 1, "the rest": 7}, "states_at_the_fermi_level_per_eV_per_atom_of_its_element": {"Ba 5d": 0.24, "Zn 3d": 0.007, "Ge 4s": 0.04, "Ge 4p": 0.3}}, "structure": {"cell": {"a": 4.429, "c": 19.649}, "sites": [["Ba", "2g", 0, 0, 0.1247], ["Ba", "2g", 0, 0, 0.3729], ["Zn", "1c", "1/3", "2/3", 0], ["Zn", "2i", "2/3", "1/3", 0.2502], ["Ge", "1d", "1/3", "2/3", 0.5], ["Ge", "1e", "2/3", "1/3", 0], ["Ge", "1f", "2/3", "1/3", 0.5], ["Ge", "2h", "1/3", "2/3", 0.2475]], "relaxed_in": "r²SCAN", "starting_structure": "a calculated one, made by putting other elements into a structure from the Materials Project or the Crystallography Open Database and relaxing it with the learned potential PET-OMat"}, "ground_state": {"method": "r²SCAN", "program": "our DFT code", "energy_above_hull_meV_per_atom": 33, "magnetic_order": "none"}, "notes_on_the_results": {"notes": ["Within 1.5 eV of the Fermi level the density of states, per eV and atom and averaged over about 0.1 eV, is highest (1.04) at −0.85 eV. It stays above half of that from −1.18 to −0.33 eV. Within 1.5 eV of the Fermi level it is lowest (0.24) at the Fermi level."]}, "run_times": {"this_property": ["Our DFT code, r²SCAN single point with density of states, 2 runs (12 atoms, 243 k-points, 1,156-point k-mesh for the density of states): 36 to 43 s each on 16 vCPUs (AMD EPYC).", "Of these, the runs added for the analysis of the shells (methods run: r²SCAN) used 11 vCPU-minutes.", "Of these, the runs added for the analysis of the Fermi level (methods run: r²SCAN) used 9.6 vCPU-minutes.", "A calculation may also rest on runs that weren't added for it."]}}